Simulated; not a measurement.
{"material": "amorphous Sc₀.₆La₀.₄O₁.₅ on Si", "family": "amorphous insulators on silicon, germanium and other cubic channels", "design": {"channel": "Si", "host": "Sc", "guest": "La", "share": 0.4, "nitrogen": 0}, "what": "one periodic stack of amorphous Sc₀.₆La₀.₄O₁.₅ and Si(001), with two interfaces", "formula": "La18Sc26O82Si88", "method": "A stack is periodic, with two abrupt interfaces on Si(001), and has no native oxide, interlayer, hydrogen or fixed charge. The insulator has just enough extra anions to take the electrons of the faces' cut bonds. The insulator was melted and quenched between the faces by the learned potential PET-MAD, with every mass set to 25 u, under restraints that keep the channel whole, its back bonds free of anions, the anions apart and the film unpolarised. Then r²SCAN relaxed it for up to about eight steps at one k-point, with the channel's inner planes held, and lined up the two sides by the potentials at their atoms. The insulator's edges are medians over 6 cells of the glass alone, which PET-MAD quenched and r²SCAN relaxed. They are from PBE0 with 1/ε∞ of exact exchange, in one snapshot of PET-MAD's zero-point and 300 K vibrations. The channel's edges are HSE06's at r²SCAN's lattice, with the valence edge raised as spin–orbit coupling raises r²SCAN's. The code is our DFT code, but for the channel's lattice and spin–orbit shift and the glass's ε∞, which are VASP's.", "check_against_measurements": {"summary": "This method failed its check, against internal photoemission from one group on 12 channels and photoemission from seven groups on silicon. Between channels, a change in the insulator's conduction edge over the channel's valence edge was 0.68 eV off (root mean square), where 0.5 was allowed and predicting no change gives 0.70. A change of insulator was 0.69 eV off for electrons, against 0.64, and 0.87 for holes, against 0.92. Without silica, both were about twice as far off as predicting no change. Against internal photoemission, the conduction edges of insulators other than silica lay 0.5 eV too low on silicon, on average, and 0.5 eV too high on germanium. Barriers for holes were 0.7 eV too high on average, and Al₂O₃'s and HfO₂'s on silicon 0.9 to 2.3 eV too high. Nine of the alloy channels weren't compared, SiGe among them. The channel's gap, which the barrier for electrons subtracts, is unchecked, as are the density, the permittivity and the bonds.", "properties": {}}, "caveats": ["The potential feels no long-range field, and it sets where the ions near the interface end up, and so the interface's dipole. Melting eight pairs again in r²SCAN moved their mean barriers by up to 0.7 eV, and the standard errors leave that out.", "A stack has a gap if r²SCAN gives it over 0.3 eV at its one k-point. The others are averaged in, and the mean is unsound if they are the majority.", "By our own rule, a cell is partly crystallised if its cations' strongest Bragg peak is over half a perfect crystal's. Glassy ones have 0.15 to 0.4 of it, and some lie between.", "The hybrid's gaps of these glasses can miss those of real films by about 2 eV either way. Silica's is 9.9 eV against a measured 8.9 (Afanas'ev and Stesmans, 2000)."], "against_photoemission": "This very pair wasn't compared. In the check's LaScO₃ on Si, the insulator's conduction edge over the channel's valence edge is 0.18 eV below one group's measured value, and the barrier for holes is within 0.1 eV of what follows from that group's gap of the insulator. This design may miss by another amount.", "this_stack": {"electron_barrier_ev": 2.341, "hole_barrier_ev": 2.161, "r2scan_gap_at_one_k_point_ev": 0.6}, "mean_of_all_stacks": {"electron_barrier_ev": 1.966, "hole_barrier_ev": 2.535, "percent_with_a_gap": 90.0}, "partly_crystallised": false, "strongest_bragg_peak_of_the_cations": 0.271, "mean_atom_of_the_channel_faces": {"bonds_to_insulator_anions": 1.938, "bonds_to_insulator_cations": 0.0, "bonds_along_the_face": 0.0, "share_with_under_four_bonds": 0.062}, "largest_force_left_ev_angstrom": 0.52, "quench_ps": 13.8, "structure_from_learned_potential": {"lattice_angstrom": [[10.88, 0.0, 0.0], [0.0, 10.88, 0.0], [0.0, 0.0, 31.129]], "sites_fractional": [["Si", 0.0023, 0.9677, 0.4398], ["Si", 0.2625, 0.2785, 0.44], ["Si", 0.9834, 0.487, 0.4378], ["Si", 0.267, 0.7695, 0.4392], ["Si", 0.4682, 0.9839, 0.4365], ["Si", 0.7848, 0.2624, 0.4374], ["Si", 0.4889, 0.4667, 0.4424], ["Si", 0.7849, 0.7688, 0.4379], ["Si", 0.128, 0.3835, 0.3941], ["Si", 0.3647, 0.1288, 0.3943], ["Si", 0.1295, 0.866, 0.3911], ["Si", 0.382, 0.6199, 0.3991], ["Si", 0.6296, 0.3661, 0.3962], ["Si", 0.8905, 0.1173, 0.3963], ["Si", 0.6261, 0.8749, 0.3983], ["Si", 0.8775, 0.6253, 0.3921], ["Si", 0.005, 0.2503, 0.3508], ["Si", 0.2479, 0.001, 0.3492], ["Si", 0.0012, 0.7468, 0.3481], ["Si", 0.2538, 0.5062, 0.3509], ["Si", 0.4996, 0.2475, 0.3509], ["Si", 0.7511, 0.001, 0.3523], ["Si", 0.5033, 0.7482, 0.3526], ["Si", 0.7471, 0.4987, 0.3506], ["Si", 0.125, 0.125, 0.3058], ["Si", 0.375, 0.375, 0.3058], ["Si", 0.125, 0.625, 0.3058], ["Si", 0.375, 0.875, 0.3058], ["Si", 0.625, 0.125, 0.3058], ["Si", 0.875, 0.375, 0.3058], ["Si", 0.625, 0.625, 0.3058], ["Si", 0.875, 0.875, 0.3058], ["Si", 0.0, 0.0, 0.2621], ["Si", 0.25, 0.25, 0.2621], ["Si", 0.0, 0.5, 0.2621], ["Si", 0.25, 0.75, 0.2621], ["Si", 0.5, 0.0, 0.2621], ["Si", 0.75, 0.25, 0.2621], ["Si", 0.5, 0.5, 0.2621], ["Si", 0.75, 0.75, 0.2621], ["Si", 0.125, 0.375, 0.2184], ["Si", 0.375, 0.125, 0.2184], ["Si", 0.125, 0.875, 0.2184], ["Si", 0.375, 0.625, 0.2184], ["Si", 0.625, 0.375, 0.2184], ["Si", 0.875, 0.125, 0.2184], ["Si", 0.625, 0.875, 0.2184], ["Si", 0.875, 0.625, 0.2184], ["Si", 0.0, 0.25, 0.1747], ["Si", 0.25, 0.0, 0.1747], ["Si", 0.0, 0.75, 0.1747], ["Si", 0.25, 0.5, 0.1747], ["Si", 0.5, 0.25, 0.1747], ["Si", 0.75, 0.0, 0.1747], ["Si", 0.5, 0.75, 0.1747], ["Si", 0.75, 0.5, 0.1747], ["Si", 0.125, 0.125, 0.1311], ["Si", 0.375, 0.375, 0.1311], ["Si", 0.125, 0.625, 0.1311], ["Si", 0.375, 0.875, 0.1311], ["Si", 0.625, 0.125, 0.1311], ["Si", 0.875, 0.375, 0.1311], ["Si", 0.625, 0.625, 0.1311], ["Si", 0.875, 0.875, 0.1311], ["Si", 0.9982, 0.0034, 0.0859], ["Si", 0.2459, 0.2538, 0.085], ["Si", 0.9988, 0.5023, 0.0874], ["Si", 0.2498, 0.7504, 0.0876], ["Si", 0.4931, 0.0054, 0.0868], ["Si", 0.7551, 0.2447, 0.0887], ["Si", 0.4972, 0.5029, 0.0872], ["Si", 0.7481, 0.7516, 0.087], ["Si", 0.1117, 0.3728, 0.0412], ["Si", 0.3684, 0.1298, 0.0399], ["Si", 0.1274, 0.8784, 0.0445], ["Si", 0.3706, 0.6251, 0.0421], ["Si", 0.6273, 0.371, 0.0489], ["Si", 0.8798, 0.1316, 0.0402], ["Si", 0.6182, 0.8756, 0.0452], ["Si", 0.8796, 0.6333, 0.0437], ["Si", 0.9789, 0.2728, 0.988], ["Si", 0.2595, 0.9828, 0.9962], ["Si", 0.0221, 0.7437, 0.9982], ["Si", 0.2169, 0.5215, 0.9999], ["Si", 0.5254, 0.2362, 0.0016], ["Si", 0.7266, 0.017, 0.003], ["Si", 0.4743, 0.7764, 0.9992], ["Si", 0.7683, 0.4807, 0.0078], ["O", 0.3614, 0.885, 0.4546], ["O", 0.0132, 0.3589, 0.6139], ["O", 0.1271, 0.035, 0.6848], ["O", 0.4476, 0.0684, 0.8924], ["O", 0.3412, 0.1617, 0.6367], ["Sc", 0.9746, 0.3079, 0.6763], ["Sc", 0.3304, 0.644, 0.8228], ["Sc", 0.5568, 0.1726, 0.7867], ["O", 0.5385, 0.217, 0.7201], ["O", 0.8321, 0.6477, 0.6812], ["O", 0.5066, 0.2988, 0.9556], ["O", 0.825, 0.6713, 0.5685], ["La", 0.4935, 0.3191, 0.6245], ["Sc", 0.814, 0.5003, 0.9149], ["O", 0.646, 0.1465, 0.6358], ["O", 0.7588, 0.2129, 0.486], ["O", 0.0002, 0.7782, 0.8431], ["La", 0.9545, 0.3124, 0.5297], ["O", 0.9982, 0.4744, 0.8939], ["O", 0.3522, 0.833, 0.5573], ["O", 0.583, 0.6842, 0.5523], ["O", 0.5804, 0.5411, 0.7214], ["Sc", 0.2321, 0.9317, 0.5204], ["O", 0.1965, 0.0093, 0.9512], ["O", 0.4922, 0.9855, 0.803], ["O", 0.5737, 0.8032, 0.7157], ["O", 0.6288, 0.3598, 0.7795], ["O", 0.3465, 0.5142, 0.7757], ["O", 0.2145, 0.065, 0.8392], ["O", 0.3328, 0.9848, 0.7331], ["Sc", 0.2092, 0.8781, 0.7014], ["Sc", 0.7091, 0.1892, 0.6944], ["La", 0.9879, 0.2613, 0.8634], ["O", 0.7733, 0.0515, 0.7298], ["La", 0.7619, 0.8618, 0.6873], ["O", 0.9904, 0.6279, 0.7641], ["O", 0.9703, 0.0016, 0.7872], ["La", 0.0032, 0.7147, 0.5273], ["Sc", 0.9736, 0.0606, 0.7242], ["O", 0.6752, 0.9948, 0.5591], ["Sc", 0.2241, 0.7692, 0.6067], ["O", 0.1216, 0.6337, 0.9876], ["La", 0.1974, 0.4811, 0.6293], ["O", 0.8694, 0.3885, 0.9834], ["Sc", 0.0089, 0.6651, 0.6996], ["O", 0.5236, 0.2854, 0.8586], ["La", 0.3878, 0.6274, 0.5374], ["O", 0.6146, 0.4945, 0.627], ["O", 0.5208, 0.719, 0.8221], ["Sc", 0.4706, 0.4147, 0.7425], ["La", 0.4757, 0.8639, 0.8869], ["O", 0.9822, 0.8543, 0.7148], ["Sc", 0.1931, 0.4824, 0.8913], ["O", 0.1131, 0.8845, 0.5685], ["Sc", 0.701, 0.6909, 0.8455], ["Sc", 0.7054, 0.8156, 0.5786], ["O", 0.121, 0.6242, 0.5778], ["Sc", 0.8408, 0.8556, 0.9128], ["O", 0.1574, 0.5674, 0.8329], ["O", 0.1961, 0.818, 0.7675], ["O", 0.9149, 0.0033, 0.8804], ["O", 0.5434, 0.5173, 0.4876], ["La", 0.1388, 0.44, 0.7652], ["O", 0.2127, 0.7371, 0.4868], ["O", 0.3828, 0.3638, 0.4584], ["O", 0.7935, 0.426, 0.5492], ["Sc", 0.6654, 0.3953, 0.8407], ["La", 0.3012, 0.1748, 0.7096], ["O", 0.7871, 0.5466, 0.8179], ["La", 0.5084, 0.6556, 0.6634], ["O", 0.766, 0.6931, 0.4818], ["O", 0.2676, 0.4705, 0.9549], ["O", 0.9005, 0.1351, 0.6629], ["O", 0.7527, 0.8167, 0.7912], ["O", 0.5138, 0.7286, 0.9523], ["La", 0.8189, 0.5065, 0.6201], ["O", 0.3619, 0.3999, 0.6857], ["O", 0.2724, 0.0845, 0.5541], ["Sc", 0.0171, 0.817, 0.7804], ["O", 0.8858, 0.3723, 0.4496], ["La", 0.4886, 0.5103, 0.934], ["O", 0.3534, 0.6271, 0.6111], ["O", 0.8371, 0.9036, 0.6176], ["O", 0.6352, 0.536, 0.8817], ["O", 0.3221, 0.3854, 0.5716], ["O", 0.8343, 0.6715, 0.8927], ["Sc", 0.9715, 0.5892, 0.838], ["La", 0.6371, 0.1515, 0.902], ["Sc", 0.6989, 0.5739, 0.5234], ["O", 0.1999, 0.2457, 0.4856], ["O", 0.5083, 0.0539, 0.4797], ["O", 0.783, 0.3292, 0.8873], ["O", 0.3736, 0.8846, 0.9883], ["La", 0.4544, 0.9955, 0.6041], ["O", 0.9824, 0.8091, 0.9543], ["La", 0.1159, 0.0695, 0.6103], ["O", 0.3755, 0.2233, 0.7884], ["Sc", 0.8041, 0.0759, 0.6057], ["O", 0.5989, 0.8293, 0.6292], ["O", 0.6257, 0.1261, 0.9901], ["Sc", 0.5746, 0.839, 0.7761], ["Sc", 0.8127, 0.9795, 0.8228], ["O", 0.2994, 0.9017, 0.6426], ["O", 0.9829, 0.3862, 0.8092], ["O", 0.8901, 0.8706, 0.4537], ["Sc", 0.6276, 0.1236, 0.5184], ["O", 0.8018, 0.3555, 0.6906], ["O", 0.9379, 0.1403, 0.5688], ["Sc", 0.3372, 0.2468, 0.5324], ["O", 0.2984, 0.8256, 0.8488], ["O", 0.1636, 0.7095, 0.6682], ["La", 0.7747, 0.51, 0.7444], ["O", 0.5085, 0.2098, 0.5549], ["Sc", 0.3445, 0.1995, 0.8539], ["La", 0.124, 0.9217, 0.8852], ["O", 0.3574, 0.571, 0.8803], ["O", 0.0837, 0.9869, 0.4822], ["O", 0.2054, 0.3116, 0.8728], ["O", 0.0691, 0.2383, 0.727], ["O", 0.021, 0.5294, 0.4857], ["O", 0.6996, 0.537, 0.9663], ["O", 0.7539, 0.959, 0.9568], ["Sc", 0.3034, 0.9554, 0.7961], ["O", 0.7103, 0.1288, 0.8276], ["O", 0.0518, 0.4803, 0.6928], ["O", 0.6912, 0.8735, 0.8729]]}, "structure_after_r2scan": {"lattice_angstrom": [[10.88, 0.0, 0.0], [0.0, 10.88, 0.0], [0.0, 0.0, 31.129]], "sites_fractional": [["Si", 0.9976, 0.9714, 0.4365], ["Si", 0.2601, 0.2806, 0.4377], ["Si", 0.9826, 0.4885, 0.4354], ["Si", 0.2645, 0.7726, 0.4375], ["Si", 0.4681, 0.9854, 0.4348], ["Si", 0.7811, 0.2657, 0.4349], ["Si", 0.4866, 0.4697, 0.4407], ["Si", 0.7839, 0.7692, 0.4356], ["Si", 0.1267, 0.3845, 0.3923], ["Si", 0.3634, 0.1288, 0.3934], ["Si", 0.1271, 0.8679, 0.3897], ["Si", 0.3796, 0.6217, 0.3986], ["Si", 0.6272, 0.369, 0.3949], ["Si", 0.8855, 0.1191, 0.3946], ["Si", 0.6248, 0.8754, 0.3975], ["Si", 0.8768, 0.6267, 0.3904], ["Si", 0.0035, 0.2503, 0.3499], ["Si", 0.2477, 0.0011, 0.3483], ["Si", 0.0013, 0.7474, 0.3471], ["Si", 0.2542, 0.5066, 0.35], ["Si", 0.4984, 0.248, 0.3502], ["Si", 0.7499, 0.0002, 0.3512], ["Si", 0.5025, 0.7487, 0.3519], ["Si", 0.7471, 0.4989, 0.3496], ["Si", 0.125, 0.125, 0.3058], ["Si", 0.375, 0.375, 0.3058], ["Si", 0.125, 0.625, 0.3058], ["Si", 0.375, 0.875, 0.3058], ["Si", 0.625, 0.125, 0.3058], ["Si", 0.875, 0.375, 0.3058], ["Si", 0.625, 0.625, 0.3058], ["Si", 0.875, 0.875, 0.3058], ["Si", 0.0, 0.0, 0.2621], ["Si", 0.25, 0.25, 0.2621], ["Si", 0.0, 0.5, 0.2621], ["Si", 0.25, 0.75, 0.2621], ["Si", 0.5, 0.0, 0.2621], ["Si", 0.75, 0.25, 0.2621], ["Si", 0.5, 0.5, 0.2621], ["Si", 0.75, 0.75, 0.2621], ["Si", 0.125, 0.375, 0.2184], ["Si", 0.375, 0.125, 0.2184], ["Si", 0.125, 0.875, 0.2184], ["Si", 0.375, 0.625, 0.2184], ["Si", 0.625, 0.375, 0.2184], ["Si", 0.875, 0.125, 0.2184], ["Si", 0.625, 0.875, 0.2184], ["Si", 0.875, 0.625, 0.2184], ["Si", 0.0, 0.25, 0.1747], ["Si", 0.25, 0.0, 0.1747], ["Si", 0.0, 0.75, 0.1747], ["Si", 0.25, 0.5, 0.1747], ["Si", 0.5, 0.25, 0.1747], ["Si", 0.75, 0.0, 0.1747], ["Si", 0.5, 0.75, 0.1747], ["Si", 0.75, 0.5, 0.1747], ["Si", 0.125, 0.125, 0.1311], ["Si", 0.375, 0.375, 0.1311], ["Si", 0.125, 0.625, 0.1311], ["Si", 0.375, 0.875, 0.1311], ["Si", 0.625, 0.125, 0.1311], ["Si", 0.875, 0.375, 0.1311], ["Si", 0.625, 0.625, 0.1311], ["Si", 0.875, 0.875, 0.1311], ["Si", 0.0048, 0.9962, 0.0867], ["Si", 0.2515, 0.2486, 0.086], ["Si", 0.9939, 0.506, 0.0872], ["Si", 0.2492, 0.7504, 0.0868], ["Si", 0.493, 0.0039, 0.0864], ["Si", 0.7521, 0.2491, 0.0888], ["Si", 0.4962, 0.504, 0.0867], ["Si", 0.7479, 0.7506, 0.0862], ["Si", 0.1297, 0.3825, 0.044], ["Si", 0.3693, 0.1267, 0.0386], ["Si", 0.1289, 0.8757, 0.0417], ["Si", 0.3699, 0.6266, 0.0402], ["Si", 0.6242, 0.3726, 0.0477], ["Si", 0.8702, 0.111, 0.0433], ["Si", 0.6146, 0.8721, 0.0439], ["Si", 0.8767, 0.6334, 0.0407], ["Si", 0.9636, 0.2829, 0.0155], ["Si", 0.2612, 0.9822, 0.9936], ["Si", 0.0196, 0.7446, 0.9953], ["Si", 0.2179, 0.5277, 0.9963], ["Si", 0.5229, 0.2368, 0.0014], ["Si", 0.7164, 0.013, 0.0008], ["Si", 0.4721, 0.7754, 0.9965], ["Si", 0.766, 0.4778, 0.0059], ["O", 0.3619, 0.8855, 0.4515], ["O", 0.0524, 0.3183, 0.6154], ["O", 0.1116, 0.0557, 0.6847], ["O", 0.4426, 0.0739, 0.8869], ["O", 0.3335, 0.1786, 0.6342], ["Sc", 0.9697, 0.3136, 0.6737], ["Sc", 0.327, 0.6504, 0.8218], ["Sc", 0.5613, 0.171, 0.7774], ["O", 0.5264, 0.2355, 0.7123], ["O", 0.8148, 0.6651, 0.6791], ["O", 0.5008, 0.2983, 0.9553], ["O", 0.8099, 0.681, 0.5664], ["La", 0.4875, 0.3279, 0.6236], ["Sc", 0.8093, 0.5088, 0.9072], ["O", 0.6349, 0.1546, 0.6324], ["O", 0.7535, 0.2185, 0.4836], ["O", 0.9985, 0.7907, 0.8405], ["La", 0.9503, 0.3128, 0.526], ["O", 0.9922, 0.4818, 0.8882], ["O", 0.3384, 0.8425, 0.556], ["O", 0.574, 0.7014, 0.5452], ["O", 0.5762, 0.5394, 0.7177], ["Sc", 0.2177, 0.9389, 0.519], ["O", 0.1953, 0.0151, 0.9492], ["O", 0.4889, 0.9961, 0.7968], ["O", 0.5623, 0.807, 0.7154], ["O", 0.6284, 0.3601, 0.7758], ["O", 0.3416, 0.5277, 0.7728], ["O", 0.2121, 0.0761, 0.8328], ["O", 0.3242, 0.9969, 0.7285], ["Sc", 0.1933, 0.896, 0.6985], ["Sc", 0.7009, 0.2033, 0.6899], ["La", 0.9805, 0.2679, 0.8502], ["O", 0.7417, 0.0712, 0.7326], ["La", 0.7445, 0.8779, 0.6857], ["O", 0.9845, 0.6443, 0.7602], ["O", 0.9564, 0.0205, 0.7861], ["La", 0.9921, 0.7162, 0.5254], ["Sc", 0.9584, 0.0752, 0.7233], ["O", 0.6637, 0.0021, 0.5574], ["Sc", 0.2068, 0.7797, 0.6046], ["O", 0.1174, 0.6333, 0.9832], ["La", 0.192, 0.487, 0.6277], ["O", 0.8738, 0.3722, 0.9885], ["Sc", 0.9933, 0.6838, 0.6958], ["O", 0.5136, 0.3043, 0.8612], ["La", 0.3818, 0.635, 0.537], ["O", 0.6045, 0.5126, 0.6199], ["O", 0.515, 0.7277, 0.821], ["Sc", 0.4641, 0.4178, 0.7413], ["La", 0.4683, 0.8687, 0.8865], ["O", 0.9653, 0.8733, 0.7127], ["Sc", 0.1843, 0.4853, 0.8874], ["O", 0.0967, 0.8874, 0.5637], ["Sc", 0.695, 0.6986, 0.8431], ["Sc", 0.6892, 0.824, 0.5773], ["O", 0.0993, 0.6284, 0.5791], ["Sc", 0.8386, 0.8636, 0.9097], ["O", 0.1527, 0.5748, 0.8291], ["O", 0.1802, 0.8381, 0.7641], ["O", 0.9087, 0.0157, 0.8776], ["O", 0.5398, 0.5171, 0.4864], ["La", 0.1351, 0.4644, 0.7581], ["O", 0.2073, 0.7428, 0.4849], ["O", 0.3815, 0.3646, 0.4546], ["O", 0.7993, 0.4356, 0.5481], ["Sc", 0.6581, 0.397, 0.8374], ["La", 0.2887, 0.1889, 0.7069], ["O", 0.782, 0.5552, 0.8153], ["La", 0.4959, 0.6622, 0.6634], ["O", 0.7679, 0.6882, 0.4786], ["O", 0.2615, 0.4681, 0.9517], ["O", 0.8796, 0.1401, 0.6637], ["O", 0.7501, 0.827, 0.7896], ["O", 0.5155, 0.7229, 0.9504], ["La", 0.8083, 0.5221, 0.6194], ["O", 0.3443, 0.4153, 0.6857], ["O", 0.2602, 0.094, 0.5523], ["Sc", 0.0031, 0.8339, 0.7779], ["O", 0.8854, 0.373, 0.4461], ["La", 0.4848, 0.5044, 0.9293], ["O", 0.34, 0.6424, 0.6103], ["O", 0.821, 0.9095, 0.6168], ["O", 0.6323, 0.5425, 0.8779], ["O", 0.323, 0.4045, 0.5689], ["O", 0.83, 0.683, 0.8887], ["Sc", 0.9679, 0.6018, 0.8334], ["La", 0.6302, 0.1592, 0.8999], ["Sc", 0.693, 0.5804, 0.5224], ["O", 0.1953, 0.2552, 0.4838], ["O", 0.5089, 0.0568, 0.4776], ["O", 0.7823, 0.3337, 0.8818], ["O", 0.3751, 0.885, 0.9817], ["La", 0.4387, 0.005, 0.6009], ["O", 0.9786, 0.8118, 0.9517], ["La", 0.1066, 0.0881, 0.6089], ["O", 0.3848, 0.2397, 0.7843], ["Sc", 0.7905, 0.0808, 0.6036], ["O", 0.58, 0.8374, 0.6277], ["O", 0.6251, 0.1289, 0.9888], ["Sc", 0.5714, 0.8461, 0.775], ["Sc", 0.8, 0.9926, 0.8213], ["O", 0.2695, 0.9247, 0.6376], ["O", 0.9733, 0.4048, 0.8005], ["O", 0.8889, 0.8711, 0.4514], ["Sc", 0.6209, 0.1327, 0.5171], ["O", 0.792, 0.3685, 0.6829], ["O", 0.92, 0.1457, 0.5656], ["Sc", 0.3279, 0.2582, 0.5324], ["O", 0.2937, 0.8347, 0.8456], ["O", 0.1517, 0.726, 0.6677], ["La", 0.7715, 0.5137, 0.7414], ["O", 0.4977, 0.2162, 0.5531], ["Sc", 0.3447, 0.2111, 0.8488], ["La", 0.1203, 0.9388, 0.8807], ["O", 0.35, 0.5745, 0.8784], ["O", 0.0796, 0.9995, 0.4779], ["O", 0.1967, 0.3168, 0.8663], ["O", 0.0569, 0.257, 0.7261], ["O", 0.0212, 0.5289, 0.4834], ["O", 0.7065, 0.5201, 0.9612], ["O", 0.7507, 0.9635, 0.9542], ["Sc", 0.2995, 0.9624, 0.792], ["O", 0.6999, 0.1437, 0.8256], ["O", 0.0263, 0.4956, 0.6852], ["O", 0.6847, 0.8855, 0.8709]]}, "definitions": "The barrier for holes is the channel's valence edge less the insulator's, and that for electrons is the insulator's conduction edge less the channel's. By our own rule, the glass's valence edge passes over one filled level for every 20 anions, which in oxides usually puts it 0.2 to 0.7 eV under the highest, and with nitrogen can put it further. Its conduction edge passes over up to as many empty levels that are spread over fewer than ten atoms.", "run_times": ["r²SCAN and HSE06 on the channel's crystal in our DFT code (8 atoms): 26 s on 16 vCPUs (Intel Xeon).", "melt, quench and vibrations of the glass with PET-MAD, 6 runs (100 atoms): 1,692 to 2,012 s each on 4 vCPUs (AMD EPYC).", "r²SCAN relaxation of the glass in our DFT code, 6 runs (100 atoms): 200 to 399 s each on 16 vCPUs (AMD EPYC, Intel Xeon).", "levels of the glass in our DFT code, once with HSE06 and twice with dielectric-dependent PBE0, 6 runs (100 atoms): 235 to 506 s each on 16 vCPUs (AMD EPYC, Intel Xeon).", "melt and quench of the insulator on the channel with PET-MAD, 10 runs (214 atoms): 553 to 5,271 s each on 16 vCPUs (AMD EPYC, Intel Xeon).", "r²SCAN relaxation of the stack in our DFT code, 10 runs (214 atoms): 145 to 315 s each on 16 vCPUs (AMD EPYC, Intel Xeon)."]}